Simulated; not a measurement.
{"formula": "Co3Ga", "space_group": "Pmmn", "property": "electric field gradients and quadrupole couplings", "method": {"name": "r²SCAN", "program": "dft", "known_error": "In our tests on 74 crystals, none a known magnet or with a U, 83 quadrupole couplings lay typically 10% from the measured ones, but small ones can be far off, and in four salts with nearly degenerate d orbitals Fe's Mössbauer splittings were mostly 1.6 to 3 times too large."}, "notes": ["The gradients are for atoms at rest. Vzz is the tensor's principal value of largest size. A coupling is the size of eQVzz/h, for the isotope's tabulated quadrupole moment Q (Stone, IAEA, INDC(NDS)-0833, 2021). A site's number counts its element's sites in the structure's order.", "The gradients are those of the magnetic state, whose order, uneven filling of the orbitals or slight distortion can give a site a gradient or an asymmetry that the structure's symmetry forbids. Where it makes a site's atoms differ, the largest is given. An NQR line leaves out the hyperfine field of that order, which would split it.", "The remaining notes are on the crystal's structure and ground state.", "r²SCAN puts the magnetic metals Cr, Fe and Co too low in energy beside many of their compounds, so one that has been made can seem unstable, most of all where that element is among its competing phases.", "r²SCAN can give a metal moments that are too large, or that the real one lacks, and can choose the wrong order."], "caution": "Some of these results are doubtful; see the notes after them.", "structure": {"origin_choice": 2, "cell": {"a": 4.163, "b": 4.951, "c": 4.408}, "sites": [["Co", "2a", 0.25, 0.25, 0.1628], ["Co", "4e", 0.25, 0.0037, 0.66], ["Ga", "2b", 0.25, 0.75, 0.1629]], "relaxed_in": "r²SCAN", "starting_structure": "a calculated one from the Open Quantum Materials Database"}, "values": {"sites": {"Co1": {"Vzz_1e21_V_per_m2": -5.84, "asymmetry": 0.26, "isotope": "59Co", "quadrupole_coupling_size_MHz": 59.3, "highest_NQR_line_MHz": 12.6}, "Co2": {"Vzz_1e21_V_per_m2": -2.24, "asymmetry": 0.53, "isotope": "59Co", "quadrupole_coupling_size_MHz": 22.8, "highest_NQR_line_MHz": 4.74}, "Ga": {"Vzz_1e21_V_per_m2": -0.3, "asymmetry": 0.75, "Vzz_axis": "along a", "isotope": "69Ga", "quadrupole_coupling_size_MHz": 1.24, "highest_NQR_line_MHz": 0.674}}}, "ground_state": {"method": "r²SCAN", "program": "dft", "energy_above_hull_meV_per_atom": 60, "magnetic_order": "ferromagnetic"}, "notes_on_the_results": {"notes": ["By Löwdin's projections, Ga's p orbital along the axis of Vzz holds 0.98 electrons, and the two across it 0.96 each on average. These counts move charge from anions to cations, so they compare only between sites with like neighbours, and to about 0.03 electron. In our tests an imbalance of under 0.2 electron followed the gradient poorly.", "At Co1 and Co2, a coarser mesh of k-points may change the gradient by up to a quarter, or by 0.04 × 10²¹ V/m² where it is small.", "The remaining notes are on the crystal's structure and ground state.", "Another structure of this formula, one built by analogy with a form of Fe₃Ga, in space group Fm-3m, lies 49 meV per atom below the crystal."]}, "run_times": {"this_property": ["r²SCAN single point with electric field gradients, 2 runs (8 atoms, spin-polarised): 83 s (1,980 k-points) and 2.4 min (4,368 k-points) on 16 vCPUs (AMD EPYC).", "r²SCAN single point (8 atoms, 896 k-points, spin-polarised): 41 s on 16 vCPUs (AMD EPYC).", "Together these used 71 vCPU-minutes."]}}